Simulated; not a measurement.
{"formula": "Rb3Cu5O4", "space_group": "P2_1/c", "property": "orbital make-up of the electronic states", "method": {"name": "r²SCAN, with Löwdin's projections of the states", "program": "our DFT code", "known_error": "In our tests on 61 crystals, our DFT code and VASP agreed within 0.05 eV on a centre and 1 point on a share nine times in ten, but another choice of orbitals often changes a share by 10 to 60% of itself, and typically moves a centre by 0.1 eV, or by 0.3 for an early metal's d and 0.7 for a metal's p."}, "notes": ["Our DFT code projects the states on free atoms' orbitals, made orthogonal by Löwdin's method, and our own script averages over energy, so counts and shares are approximate.", "A shell's centre is the mean energy of the middle 80% of its filled states, over all its element's atoms, and its marks are the means around their 10% and 90% points. Its count includes its share of the bonds, so a formally empty shell has one too.", "What a shell has below the lowest energy that is counted, as in the 2s bands of N, O and F, is left out, so its count can be short.", "Energies are from the valence-band top, and states are counted down to −12 eV, or −17 for Rb 4p. A shell may have gaps between its marks, so its centre is a mean and needn't be a level. Weight in a distant band can pull a mark far out, and the centre too.", "The shares of the highest filled and the lowest empty state are means over any states that are degenerate with them. Those within 0.3 eV can differ, since a flatter band nearby can outweigh that state.", "These states are calculated without spin–orbit coupling, which would split Rb 4p.", "The remaining notes are on the crystal's structure and ground state.", "r²SCAN puts Cu's and Ag's filled d levels too high, so such a compound's gap is typically 0.8 to 1.5 eV too narrow, and can close."], "caution": "Some of these results are doubtful; see the notes after them.", "values": {"filled_shells": {"Rb 4p": {"electrons_per_atom": 6.0, "centre_eV": -11.17, "lower_mark_eV": -11.4, "upper_mark_eV": -10.9}, "Cu 3d": {"electrons_per_atom": 9.6, "centre_eV": -1.9, "lower_mark_eV": -4.0, "upper_mark_eV": -0.7}, "O 2p": {"electrons_per_atom": 5.2, "centre_eV": -3.98, "lower_mark_eV": -5.9, "upper_mark_eV": -0.7}}, "shares_within_0.3_eV_of_the_valence_band_top_percent": {"Cu 3d": 60, "O 2p": 28, "the rest": 12}, "shares_within_0.3_eV_of_the_conduction_band_bottom_percent": {"Cu 3d": 19, "O 2p": 11, "the rest": 70}, "shares_of_the_highest_filled_state_percent": {"Cu 3d": 57, "O 2p": 32, "the rest": 10}, "shares_of_the_lowest_empty_state_percent": {"Cu 3d": 32, "O 2p": 11, "the rest": 58}}, "structure": {"cell": {"a": 9.871, "b": 7.352, "c": 14.33, "beta": 106.63}, "sites": [["Rb", "4e", 0.1016, 0.1654, 0.0923], ["Rb", "4e", 0.2714, 0.7154, 0.0821], ["Rb", "4e", 0.3245, 0.0856, 0.8936], ["Cu", "4e", 0.0631, 0.6725, 0.7425], ["Cu", "4e", 0.0655, 0.0807, 0.3779], ["Cu", "4e", 0.2992, 0.5577, 0.8647], ["Cu", "4e", 0.4318, 0.0503, 0.234], ["Cu", "4e", 0.461, 0.198, 0.6208], ["O", "4e", 0.0048, 0.1912, 0.8882], ["O", "4e", 0.1326, 0.6528, 0.8758], ["O", "4e", 0.3934, 0.0719, 0.1029], ["O", "4e", 0.4707, 0.0363, 0.3661]], "relaxed_in": "r²SCAN", "starting_structure": "a calculated one from the Materials Project"}, "ground_state": {"method": "r²SCAN", "program": "our DFT code", "energy_above_hull_meV_per_atom": 0, "magnetic_order": "none"}, "notes_on_the_results": {"notes": ["The highest energy at which Rb 4p holds most of the states is −10.85 eV, and the next band begins 4.80 eV above that.", "The rest of the states lies in shells that aren't named, such as most elements' outer s, or in no orbital, as between the atoms. At the conduction-band bottom it is so large that the named shells are a poor description. Most metals' empty p shells aren't projected on, so their neighbours' counts and shares take in part of that weight."]}, "run_times": {"this_property": ["Our DFT code, r²SCAN single point with density of states (48 atoms, 36 k-points, 192-point k-mesh for the density of states): 7.0 min on 16 vCPUs (Intel Xeon)."]}}